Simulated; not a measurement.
{"formula": "Zr2MnRh", "space_group": "Fm-3m", "property": "plasma frequency and Fermi velocity", "method": {"name": "r²SCAN", "program": "The DFT code and BoltzTraP2 26.3.1", "known_error": "In our tests on 28 metals, its plasma frequencies missed the measured ones by 13% in the median and were mostly too high, most of all in the magnets Fe and FeSn, at 1.7 and 2.6 times the measured."}, "notes": ["BoltzTraP2 interpolated the bands from 256 irreducible k-points. The sums over the Fermi surface are at 300 K, without spin–orbit coupling. The plasma frequency is Drude's, unscreened. All electrons are taken to have one mean free path λ, which isn't calculated. Correlations that make electrons heavier are left out.", "These are the figures of the magnetic order that is given, and can change much with that order.", "The remaining notes are on the crystal's structure and ground state.", "r²SCAN can give a metal moments that are too large, or that the real one lacks, and can choose the wrong order."], "structure": {"cell": {"a": 6.598}, "sites": [["Zr", "8c", 0.25, 0.25, 0.25], ["Mn", "4a", 0, 0, 0], ["Rh", "4b", 0.5, 0.5, 0.5]], "relaxed_in": "r²SCAN", "starting_structure": "a calculated one from the Alexandria database"}, "values": {"plasma_frequency_eV": 5.34, "rms_fermi_velocity_1e5_m_per_s": 4.22, "resistivity_times_mean_free_path_1e-16_ohm_m2": 8.28, "spin_polarisation_of_current_percent": 26}, "ground_state": {"method": "r²SCAN", "program": "dft", "energy_above_hull_meV_per_atom": 132, "magnetic_order": "ferromagnetic"}, "notes_on_the_results": {"notes": ["The mean plasma frequency is 4.25 eV for the majority spin and 3.24 eV for the minority spin, which add in squares. In these sums the two spins have 0.35 and 0.75 states per eV and atom, with root-mean-square velocities of 5.94 and 3.10 × 10⁵ m/s. With one relaxation time, the current's spin polarisation is 26%, in favour of the majority spin."]}, "run_times": {"this_property": ["r²SCAN single point with band energies, 3 runs (4 atoms, 14×14×14 k-mesh, spin-polarised): from 20 s (bands at 45 k-points) to 39 s (bands at 256 k-points) on 4 vCPUs (Intel Xeon), summing to 94 s.", "r²SCAN single point with band energies, 2 runs (4 atoms, 14×14×14 k-mesh, bands at 320 k-points, spin-polarised): 7 to 12 s each on 16 vCPUs (Intel Xeon).", "BoltzTraP2, band interpolation and Boltzmann transport, 3 runs (4 atoms, 9 bands): from 14 s (104 irreducible k-points) to 15 s (256 irreducible k-points) on 4 vCPUs (Intel Xeon), summing to 44 s.", "Together these used 14 vCPU-minutes."]}}